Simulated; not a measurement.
{"formula": "RbBr", "space_group": "Fm-3m", "property": "the electronic permittivity and Born charges in a chosen functional, on the same structure", "method": {"name": "the electrons' response, starting from the crystal as relaxed in r²SCAN+rVV10", "program": "our DFT code", "settings": {"functional": "pbesol"}, "run_in": "PBEsol", "as_run": ["Our DFT code calculated the response to a field by perturbation theory in PBEsol, on the structure from r²SCAN+rVV10."], "by_quantity": ["birefringence: PBEsol, on the structure from r²SCAN+rVV10, of the electrons alone, at long wavelengths; in size", "electronic permittivity: PBEsol, on the structure from r²SCAN+rVV10", "refractive index: PBEsol, on the structure from r²SCAN+rVV10, of the electrons alone, at long wavelengths"], "in_general": "Perturbation theory in the chosen functional, with no U, gives the electrons' response to a uniform field, with local fields and exchange and correlation. The structure and magnetic order stay the ground state's, so a difference between functionals is the electrons' alone. Against about 20 crystals' measurements, the mean permittivity in PBEsol was typically 10% high, in r²SCAN 4% high and in HSE06 2% off, more at narrow gaps. Our DFT code, or in a repeat VASP, gives the permittivity and the Born charges, and our own scripts impose the crystal's symmetry and the charges' sum rule, and take square roots for the indices."}, "notes": ["Our DFT code calculated the response to a field by perturbation theory in PBEsol, on the structure from r²SCAN+rVV10."], "structure": {"cell": {"a": 6.847}, "sites": [["Rb", "4a", 0, 0, 0], ["Br", "4b", 0.5, 0.5, 0.5]], "relaxed_in": "r²SCAN+rVV10", "starting_structure": "a measured one from the Crystallography Open Database"}, "values": {"electronic_permittivity_in_PBEsol": 2.59, "refractive_index_in_PBEsol": 1.608, "birefringence_in_PBEsol": 0}, "notes_on_the_results": {"notes": ["Electronic permittivity ε∞, with the ions held: 2.59. Well below the gap and above the vibrations, the mean gives a refractive index of 1.608.", "Born charges in e, as means over directions: Rb +1.16, Br −1.16."]}, "run_times": {"this_calculation": ["Our DFT code, PBEsol single point (2 atoms, 5×5×5 k-mesh): 2 s on 4 vCPUs (Intel Xeon).", "Our DFT code, PBEsol DFPT permittivity and Born charges with their ground state (2 atoms, 5×5×5 k-mesh, 6×6×6 k-mesh for the field's response in a reduced basis): 6 s on 4 vCPUs (Intel Xeon).", "Together these used 32 vCPU-seconds."]}}